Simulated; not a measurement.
{"formula": "RbAgLaCl5", "space_group": "C2/c", "property": "spin–orbit splittings at the band edges", "method": {"name": "r²SCAN with spin–orbit coupling", "program": "dft", "known_error": "In our tests on 11 semiconductors with no atom heavier than tellurium, r²SCAN's split-off energies were typically 5% under the measured ones (in Carrier and Wei, arXiv:cond-mat/0403409), while its gaps are usually too narrow, and its spin splittings have had only one test against measurement (Sakano et al., arXiv:1205.3005)."}, "notes": ["The bands, and so the gap, were made self-consistent with spin–orbit coupling, with no atom moved.", "The crystal has an inversion, which with time reversal keeps every level twofold, so no band's spins are split.", "Coordinates of k are in the reciprocal axes of the conventional cell.", "The remaining notes are on the crystal's structure and ground state.", "r²SCAN+rVV10 puts Cu's and Ag's filled d levels too high, so such a compound's gap is typically 1 to 2 eV too narrow, and can close."], "values": {"r²SCAN_gap_without_the_coupling_eV": 3.99, "r²SCAN_gap_with_the_coupling_eV": 3.88, "valence_top_at": "Γ", "conduction_bottom_at": "zone-boundary point k = (0.5, 0.5, 0)", "valence_spin_splitting_meV": 0, "valence_spin_splitting_coefficient_α_eV_Å": 0, "conduction_spin_splitting_meV": 0, "conduction_spin_splitting_coefficient_α_eV_Å": 0}, "structure": {"cell": {"a": 8.652, "b": 12.386, "c": 9.973, "beta": 107.21}, "sites": [["Rb", "4e", 0, 0.3655, 0.25], ["Ag", "4e", 0, 0.6706, 0.25], ["La", "4a", 0, 0, 0], ["Cl", "4e", 0, 0.1018, 0.25], ["Cl", "8f", 0.1267, 0.1953, 0.6151], ["Cl", "8f", 0.1814, 0.4321, 0.9633]], "relaxed_in": "r²SCAN+rVV10", "starting_structure": "a calculated one from the Alexandria database"}, "ground_state": {"method": "r²SCAN+rVV10", "program": "dft", "energy_above_hull_meV_per_atom": 104, "magnetic_order": "none"}, "notes_on_the_results": {"notes": ["Without the coupling, neither edge is a threefold level that lies clear of the other bands, so no split-off energy is given."]}, "run_times": {"this_property": ["r²SCAN single point (16 atoms, 18 k-points): 12 s on 4 vCPUs (Intel Xeon).", "r²SCAN single point (16 atoms, 84 k-points): 12 s on 16 vCPUs (Intel Xeon).", "r²SCAN single point with band energies, 2 runs (16 atoms, 18 k-points): 15 s (bands at 30 k-points) and 30 s (bands at 56 k-points) on 16 vCPUs.", "r²SCAN+SOC single point with band energies (16 atoms, 18 k-points, with a search for the band edges over many further k-points): 24 s on 16 vCPUs (Intel Xeon).", "Together these used 22 vCPU-minutes."]}}